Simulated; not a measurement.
{"formula": "KLuW2O8", "space_group": "C2/c", "property": "relaxed structure and formation energy", "method": {"name": "r²SCAN", "program": "our DFT code", "known_error": "On oxides and halides in our tests, it missed measured formation enthalpies by 0.07 eV per atom and volumes by 1% on average. Its competing phases and elements may have used any of our builds. Put on one zero, their energies agreed within 0.13 meV per atom in nine of ten, but about one magnetic run in fifty ended in another state."}, "notes": ["The values with spin–orbit coupling rest on a further run, with no atom moved. All the others leave it out. In our tests on six compounds, our DFT code and VASP differed by 0.01 eV per atom on average in the coupling's effect on the formation energy.", "The hull is built from a list of measured and predicted phases of these elements, in the same method. Most of those were relaxed by a learned potential and then loosely by DFT, which in a few left the potential's cell as it was.", "In our tests the cohesive energies of 22 transition metals missed by 0.4 eV per atom on average, and a compound carries its elements' errors in proportion.", "A label such as O1 counts that element's sites, in the structure's order.", "The formation energy is relative to bcc K, hcp Lu (ferromagnetic in r²SCAN, unlike the real metal; the moments lower that metal by about 25 meV per Lu atom), bcc W and O₂ molecules.", "In a wide-gap oxide of Ti, V, Nb, Ta, Mo or W, the gap in r²SCAN is typically 0 to 15% below the measured edge of absorption, by our tests."], "caution": "Some of these results are doubtful; see the notes after them.", "structure": {"cell": {"a": 10.631, "b": 10.242, "c": 7.49, "beta": 130.85}, "sites": [["K", "4e", 0, 0.201, 0.25], ["Lu", "4e", 0, 0.773, 0.25], ["W", "8f", 0.1978, 0.4994, 0.2353], ["O", "8f", 0.0219, 0.3903, 0.967], ["O", "8f", 0.1258, 0.0849, 0.6893], ["O", "8f", 0.1919, 0.4238, 0.4447], ["O", "8f", 0.2202, 0.1573, 0.1209]], "relaxed_in": "r²SCAN", "before_relaxation": {"source": "a measured one from the Crystallography Open Database", "space_group": "C2/c", "cell": {"a": 10.591, "b": 10.245, "c": 7.5, "beta": 130.73}, "sites": [["K", "4e", 0, 0.201, 0.25], ["Lu", "4e", 0, 0.7718, 0.25], ["W", "8f", 0.1971, 0.4999, 0.2356], ["O", "8f", 0.0233, 0.3894, 0.9686], ["O", "8f", 0.1266, 0.083, 0.6891], ["O", "8f", 0.1901, 0.4232, 0.4421], ["O", "8f", 0.2212, 0.1588, 0.1218]]}}, "values": {"formation_energy_eV_per_atom": -2.761, "energy_above_hull_meV_per_atom": 0, "cohesive_energy_eV_per_atom": 6.41, "band_gap_eV": 4.0, "gap_is_direct": false, "least_direct_gap_eV": 4.01, "density_g_per_cm3": 7.64, "volume_Å3_per_atom": 12.85, "magnetic_order": "none", "formation_energy_with_spin_orbit_eV_per_atom": -2.75, "band_gap_with_spin_orbit_eV": 3.94, "least_direct_gap_with_spin_orbit_eV": 3.96, "dimensions_of_bonding": 3, "is_polar": false, "nearest_neighbours_Å": {"W–O": 1.79, "Lu–O": 2.22, "K–O": 2.76}, "neighbours": {"K": "12 O at 2.76 to 3.37 Å [2 more O at 3.85 Å]", "Lu": "8 O (6 at 2.22 to 2.28 and 2 at 2.72 Å)", "W": "6 O at 1.79 to 2.28 Å [WO₆ octahedron, uneven bonds, angles 73 to 104°]", "O1": "2 W at 1.97 and 2.10 Å, 1 Lu at 2.24 Å and 1 K at 2.99 Å", "O2": "1 W at 1.79 Å, 1 Lu at 2.22 Å and 2 K at 2.88 and 3.37 Å", "O3": "2 W at 1.79 and 2.28 Å (134° apart) and 2 K at 2.76 and 2.79 Å", "O4": "1 W at 1.82 Å, 2 Lu at 2.28 and 2.72 Å and 1 K at 3.09 Å"}, "shortest_distances_of_other_pairs_Å": {"W–W": 3.27, "Lu–W": 3.55, "K–W": 3.63, "K–Lu": 3.75}, "lowest_mixture_of_other_formulas": [{"formula": "K2W4O13", "space_group": "P1", "share_of_atoms": 0.396, "formation_energy_eV_per_atom": -2.369, "structure_is_from": "the Materials Project"}, {"formula": "Lu2WO6", "space_group": "P2/c", "share_of_atoms": 0.375, "formation_energy_eV_per_atom": -3.282, "structure_is_from": "the Materials Project"}, {"formula": "K2W2O7", "space_group": "P2_1/c", "share_of_atoms": 0.229, "formation_energy_eV_per_atom": -2.396, "structure_is_from": "the Materials Project"}], "energy_above_that_mixture_meV_per_atom": -43}, "measured": ["Measured at an unlisted temperature: a = 10.591 Å, b = 10.245 Å, c = 7.500 Å and β = 130.73° (Wang et al., Crystal Growth & Design, 2005; COD 4505086). The relaxed volume is the same. In the measured cell, the relaxed fractional coordinates put every atom within 0.03 Å of its measured place.", "Measured: volume 12.85 Å³/atom (293 K, diffraction).", "Measured: volume 12.78 Å³/atom (293 K, diffraction)."], "notes_on_the_results": {"notes": ["A learned potential took the relaxation's first steps, and DFT finished it. Its relaxation looked for no distortion of lower symmetry, except any that an order of spins or orbitals brings. A separate calculation of its harmonic phonons, in the same method, gave an imaginary mode. That may mean that the crystal would distort at 0 K. These values are for the structure as given.", "Through its 8 O, Lu shares edges with 2 Lu and 2 W, and corners with 6 W. Through its 6 O, W shares edges with 1 Lu and 1 W, and corners with 3 Lu and 2 W (W–O–W 134°). That count leaves out K.", "Learned potentials relaxed some other structures of this formula and put them higher, and DFT didn't calculate them, so one may still be lower. The nearest is in space group C2/m, and is estimated to lie about 35 meV per atom higher.", "The relaxed crystal is itself among the listed phases, one from the Materials Project, and the Materials Project or the COD lists a sample in its space group.", "No moments survive from a start with parallel spins.", "The band gap is indirect, from a point near k = (0.23, 0.41, −0.17) to a point near k = (0, 0.39, 0). At their nearest, the two edges' k-points lie 0.15 Å⁻¹ apart. The least direct gap lies at a point near k = (0, 0.42, 0). Here k is in the reciprocal axes of the conventional cell."]}, "run_times": {"relaxation_and_ground_state": ["Our DFT code, r²SCAN single point, 2 runs (24 atoms, 3×3×3 k-mesh): 8 s and 13 s (spin-polarised) on 4 vCPUs (AMD EPYC).", "Our DFT code, r²SCAN single point (24 atoms, 5×5×5 k-mesh): 8 s on 16 vCPUs (AMD EPYC).", "Our DFT code, r²SCAN relaxation (24 atoms, 3×3×3 k-mesh, 7 steps): 9 s on 16 vCPUs (AMD EPYC).", "Our DFT code, r²SCAN single point with band energies, 2 runs (24 atoms, 3×3×3 k-mesh): 8 s (bands at 31 k-points) and 15 s (bands at 77 k-points) on 16 vCPUs (AMD EPYC).", "Our DFT code, r²SCAN single point with band energies (24 atoms, 3×3×3 k-mesh, bands at 15 k-points): 11 s on 4 vCPUs (AMD EPYC).", "Our DFT code, r²SCAN+SOC single point with band energies (24 atoms, 3×3×3 k-mesh, bands at 13 k-points): 14 s on 16 vCPUs (AMD EPYC).", "Together these used 17 vCPU-minutes."]}}